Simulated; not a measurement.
{"formula": "Sc2FeRhGa4", "space_group": "Amm2", "property": "magnetic moments under pressure", "method": {"name": "r²SCAN, from cells of slightly less and more volume with the shape and atoms relaxed, at 0 K", "program": "dft", "known_error": "In our tests of r²SCAN on three strongly magnetic metals, the net moment's fall with pressure was within 12% of the measured one in two of them, but three times too small in YFe₂, and in 29 crystals whose d ln m/d ln V was 1 or more, another meta-GGA found no magnetic order in half, and typically differed by a factor of two in the rest."}, "notes": ["The remaining notes are on the crystal's structure and ground state.", "r²SCAN puts the magnetic metals Cr, Fe and Co too low in energy beside many of their compounds, so one that has been made can seem unstable, most of all where that element is among its competing phases.", "r²SCAN can give a metal moments that are too large, or that the real one lacks, and can choose the wrong order."], "caution": "The crystal's structure or ground state is in some doubt; see the notes after the results.", "values": {"log_moment_slope_with_log_volume": 0.95, "hydrostatic_bulk_modulus_GPa": 114}, "structure": {"cell": {"a": 6.309, "b": 4.194, "c": 9.851}, "sites": [["Sc", "2a", 0, 0, 0], ["Sc", "2b", 0.5, 0, 0.1628], ["Fe", "2a", 0, 0, 0.29], ["Rh", "2b", 0.5, 0, 0.8795], ["Ga", "4c", 0.1973, 0, 0.712], ["Ga", "4c", 0.2979, 0, 0.4533]], "relaxed_in": "r²SCAN", "starting_structure": "a calculated one from the Open Quantum Materials Database"}, "ground_state": {"method": "r²SCAN", "program": "dft", "energy_above_hull_meV_per_atom": 93, "magnetic_order": "antiferromagnetic"}, "notes_on_the_results": {"notes": ["With 2% less and more volume (steps of 0.02 in ln V), and the shape and atoms relaxed, in the same magnetic order, the pressure changes by +2.38 and −2.17 GPa, which is a bulk modulus of 114 GPa. Each 1% of volume changes a by 0.37%, b by 0.26% and c by 0.37%.", "The integral of the spin density's size, which is 0.43 μB per atom, changes by −1.92% when squeezed and by +1.87% when stretched, so d ln m/d ln V is 0.95.", "The remaining notes are on the crystal's structure and ground state.", "In its magnetic order, a distortion strains the crystal by up to 1.3% and shifts atoms by up to 0.07 Å, which is averaged out in the structure that is given."]}, "run_times": {"this_property": ["r²SCAN relaxation in a fixed cell, 9 runs (16 atoms, 350 k-points, spin-polarised): from 74 s (2 steps) to 3.8 min (4 steps) on 16 vCPUs (Intel Xeon), summing to 19 min."]}}